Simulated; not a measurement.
{"material": "amorphous SiO₂/largely crystalline HfO₂ with an oxide layer of 75% Lu and 25% Ge", "family": "dipole layers between amorphous silica and largely crystalline hafnia", "design": {"dopant": "Ge", "codopant": "Lu", "share": 75}, "added_cations_1e14_per_cm2": {"Ge": 1.81, "Lu": 5.44}, "method": "Learned potentials made this structure. NEP89 quenched the two films, and PET-MAD relaxed them, and then, with every mass set to 25 u, melted the middle of the stack at 5000 K, held it at 3200 K for 4.5 ps, cooled it to 1400 K in 9 ps and then to 100 K, and relaxed it. r²SCAN at 500 eV (PAW, Γ point, dipole correction) then relaxed it for up to 12 steps, towards 0.12 eV/Å. Atoms tagged 0 stayed where the potentials put them, and those tagged 2 moved as one body. The undoped stacks' and crystalline oxides' values were calculated beforehand in the DFT code, with the same PAW files. A threshold shift is the vacuum step of a blank, which is the same stack with a layer of HfO₂, less this stack's.", "check_against_measurements": "This method missed its check: for six elements, differences between mean shifts were 0.32 V off, where 0.25 was allowed and predicting no change gives 0.44. That supports a large change's direction, and not its size. The other quantities are unchecked. No measured shift was compared for Ge. No measured shift was compared for Lu.", "limits": "There is no silicon channel, gate metal or fixed charge, and the layer was put at the interface by hand. The potentials have no explicit long-range electrostatics. PET-MAD's energies favour large dipoles more than r²SCAN's do, so it probably exaggerates differences between layers. The slab's free faces can set its gap. The melt's height is fixed by an assumed volume for each oxide, which the added thickness mostly repeats.", "note": "This is one small glass. Its step scatters from glass to glass by 0.6 to 1.2 V, depending on the layer, so only the mean of many is a prediction. A state's shares are as the DFT code divides it among the atoms, and another division would give other shares.", "zero_of_the_shifts": "The blank only adds HfO₂ to HfO₂, which should shift nothing, yet its vacuum step lies 0.26 ± 0.05 V from that of the stack with no layer, for an unknown cause. So the zero of these shifts is unsure by about that much, and those from the blank were mostly more negative than the measured ones. This layer's mean shift is negative from the blank and positive from the stack with no layer, so the calculation doesn't show which way it moves a threshold.", "threshold_shift_of_all_cells_V": {"mean": -0.256, "standard_error": 0.082, "cells": 127, "mean_from_the_stack_with_no_layer": 0.015}, "r2SCAN": {"vacuum_step_hafnia_less_silica_eV": -1.382, "slab_gap_eV": 3.567, "highest_filled_state_shares": {"O": 0.91, "Si": 0.0, "Hf": 0.04, "Ge": 0.0, "Lu": 0.05}, "lowest_empty_state_shares": {"O": 0.43, "Si": 0.0, "Hf": 0.57, "Ge": 0.0, "Lu": 0.0}, "threshold_shift_V": -0.211, "largest_force_left_eV_per_angstrom": 0.119, "dopants": {"Ge": {"effective_coordination_number": 3.8, "oxygen_bond_angstrom": 1.764, "share_of_its_oxygens_on_Si": 0.14, "share_of_its_oxygens_on_Hf": 0.29}, "Lu": {"effective_coordination_number": 5.18, "oxygen_bond_angstrom": 2.186, "share_of_its_oxygens_on_Si": 0.48, "share_of_its_oxygens_on_Hf": 0.48}}, "Si_O_Si_bridges": 42, "oxygens_on_one_Si": 12, "O_O_bonds": 0}, "structure_from_the_learned_potentials": {"cell_angstrom": [10.5, 10.5, 29.0], "elements": "O O O Si O O Si O O Si Si Si O O Si Si O Si O Si O Si Si Si O O Si O Si O O O Si Si O O Si O O Si O O Si O O O O O O O O O O Si O Si Si O O Si O O O O O O O O Si O O O O O O O Hf Hf Hf Hf Hf Hf O Hf O Hf O O O O Hf O Hf O O O Hf O O Hf O O O O O O Hf Hf O O O O Hf Hf O O O O O O O O O O Hf O O O O O Hf Hf Hf Hf O Hf O Hf O O O O O Hf Ge Lu Lu O O Lu O O O Lu O O Lu Lu O O Ge O O O O", "tags": "100100001000001110111101111100100010100001000010111100110001100001110101211222212111111212221122221122111111212121212111212221212211222212121221111111111111111111111", "positions_angstrom": [[9.73, 9.36, 13.973], [1.394, 6.51, 7.521], [8.62, 4.161, 5.263], [0.344, 6.465, 11.124], [8.257, 10.079, 8.803], [5.277, 7.773, 5.735], [3.845, 8.242, 6.303], [9.301, 0.424, 6.702], [5.316, 8.246, 10.258], [4.896, 7.31, 9.014], [1.675, 0.043, 8.889], [8.517, 4.153, 8.391], [9.757, 8.275, 7.435], [2.667, 0.768, 7.852], [8.616, 10.148, 10.464], [7.1, 2.266, 11.05], [6.577, 2.599, 9.544], [6.628, 7.547, 6.589], [4.187, 6.021, 9.814], [9.316, 8.385, 12.815], [1.852, 5.906, 11.126], [1.065, 0.342, 11.772], [4.367, 3.67, 6.306], [4.036, 7.32, 13.948], [10.117, 10.402, 11.064], [9.812, 5.337, 11.647], [8.306, 4.851, 11.265], [0.129, 7.663, 12.202], [2.022, 5.938, 6.138], [6.277, 7.185, 8.156], [8.291, 8.794, 11.465], [3.202, 4.806, 6.172], [3.911, 0.792, 6.841], [8.727, 9.536, 7.353], [4.116, 2.138, 10.056], [3.847, 7.892, 7.907], [8.075, 6.793, 15.049], [3.892, 2.138, 5.883], [4.679, 3.568, 7.895], [0.535, 7.675, 8.241], [0.061, 2.708, 6.432], [8.272, 3.246, 11.55], [7.195, 4.681, 5.934], [7.486, 8.92, 6.521], [1.434, 8.998, 8.485], [0.747, 5.16, 5.421], [1.747, 9.966, 12.969], [3.81, 9.864, 6.061], [0.02, 7.085, 9.664], [7.6, 0.733, 11.073], [2.894, 8.28, 14.681], [3.565, 1.6, 12.624], [7.202, 4.192, 7.472], [10.064, 4.243, 6.083], [7.054, 5.66, 11.808], [3.439, 5.644, 11.22], [5.148, 2.332, 8.824], [7.341, 6.294, 5.872], [0.371, 0.977, 8.688], [4.265, 2.6, 11.615], [2.054, 0.2, 10.464], [2.702, 7.331, 5.549], [9.688, 4.899, 7.534], [8.979, 2.593, 8.508], [5.714, 4.137, 5.456], [3.962, 6.596, 12.468], [3.736, 4.134, 11.676], [8.264, 5.031, 9.666], [9.943, 1.676, 7.556], [5.186, 8.434, 13.541], [5.21, 1.019, 7.837], [0.862, 1.81, 12.503], [9.869, 0.903, 23.737], [6.113, 10.126, 20.04], [7.839, 0.516, 17.545], [1.12, 3.296, 21.721], [2.872, 4.713, 22.202], [1.12, 2.051, 23.308], [8.125, 7.295, 23.312], [5.647, 4.722, 16.214], [6.372, 4.714, 22.201], [8.174, 3.779, 18.894], [1.002, 1.017, 18.315], [7.693, 6.975, 20.01], [5.248, 0.308, 15.2], [1.096, 9.576, 18.882], [4.854, 8.709, 17.537], [8.131, 8.545, 21.729], [4.259, 6.297, 15.163], [1.121, 5.824, 21.921], [9.872, 9.96, 22.215], [1.123, 8.545, 21.728], [1.025, 2.635, 19.623], [7.96, 8.595, 18.786], [9.875, 8.592, 23.691], [2.871, 8.594, 23.685], [8.121, 2.048, 23.307], [2.869, 3.346, 23.677], [4.59, 3.691, 18.65], [3.296, 7.378, 16.867], [9.87, 3.344, 23.682], [4.62, 0.575, 21.918], [9.386, 2.088, 19.33], [4.584, 3.147, 15.604], [7.017, 5.607, 15.04], [4.575, 1.059, 17.711], [4.537, 8.824, 19.517], [9.257, 7.752, 17.497], [4.623, 5.828, 21.913], [1.351, 3.682, 14.703], [6.368, 3.345, 23.672], [6.843, 2.177, 19.611], [2.869, 9.962, 22.211], [4.731, 2.026, 19.526], [2.876, 6.151, 23.73], [5.788, 7.265, 19.847], [8.123, 0.572, 21.922], [10.129, 4.694, 20.051], [3.2, 7.172, 19.08], [2.833, 9.767, 20.009], [2.87, 0.905, 23.733], [2.147, 9.024, 17.183], [1.119, 0.573, 21.924], [4.618, 3.301, 21.718], [6.37, 9.962, 22.21], [9.852, 10.081, 20.073], [6.372, 6.151, 23.729], [4.812, 5.996, 17.515], [8.127, 3.296, 21.72], [8.123, 5.824, 21.918], [8.026, 0.458, 19.537], [4.645, 5.497, 19.444], [4.619, 2.051, 23.302], [4.624, 7.298, 23.308], [9.872, 6.15, 23.734], [9.872, 4.711, 22.206], [7.637, 8.049, 16.03], [1.123, 7.296, 23.313], [9.423, 3.46, 17.135], [6.374, 8.593, 23.682], [1.317, 4.005, 18.214], [4.622, 8.55, 21.726], [6.368, 0.905, 23.731], [1.283, 5.831, 19.199], [1.337, 2.06, 14.198], [6.437, 9.719, 16.637], [6.376, 7.593, 11.897], [0.195, 1.135, 15.175], [5.844, 2.49, 12.03], [3.841, 10.278, 13.566], [6.64, 4.978, 20.092], [6.919, 3.924, 17.388], [8.216, 7.353, 13.503], [0.393, 4.659, 16.27], [2.724, 1.02, 15.121], [8.483, 6.028, 18.471], [9.768, 1.368, 17.075], [0.979, 9.585, 15.19], [0.22, 7.608, 18.983], [2.824, 2.005, 20.042], [4.256, 1.524, 16.049], [1.635, 6.233, 17.136], [10.165, 9.477, 17.025], [9.533, 6.442, 15.758], [2.809, 4.928, 20.174]]}, "structure_after_r2SCAN": {"cell_angstrom": [10.5, 10.5, 29.0], "elements": "O O O Si O O Si O O Si Si Si O O Si Si O Si O Si O Si Si Si O O Si O Si O O O Si Si O O Si O O Si O O Si O O O O O O O O O O Si O Si Si O O Si O O O O O O O O Si O O O O O O O Hf Hf Hf Hf Hf Hf O Hf O Hf O O O O Hf O Hf O O O Hf O O Hf O O O O O O Hf Hf O O O O Hf Hf O O O O O O O O O O Hf O O O O O Hf Hf Hf Hf O Hf O Hf O O O O O Hf Ge Lu Lu O O Lu O O O Lu O O Lu Lu O O Ge O O O O", "tags": "100100001000001110111101111100100010100001000010111100110001100001110101211222212111111212221122221122111111212121212111212221212211222212121221111111111111111111111", "positions_angstrom": [[9.525, 9.378, 13.858], [1.394, 6.51, 7.521], [8.62, 4.161, 5.263], [0.263, 6.456, 11.102], [8.257, 10.079, 8.803], [5.277, 7.773, 5.735], [3.845, 8.242, 6.303], [9.301, 0.424, 6.702], [5.28, 8.284, 10.229], [4.896, 7.31, 9.014], [1.675, 0.043, 8.889], [8.517, 4.153, 8.391], [9.757, 8.275, 7.435], [2.667, 0.768, 7.852], [8.531, 10.16, 10.437], [7.03, 2.264, 11.078], [6.559, 2.617, 9.561], [6.628, 7.547, 6.589], [4.145, 6.027, 9.754], [9.209, 8.385, 12.696], [1.759, 5.86, 11.072], [0.94, 0.443, 11.67], [4.367, 3.67, 6.306], [3.826, 7.42, 13.791], [10.03, 10.436, 10.99], [9.707, 5.37, 11.675], [8.22, 4.842, 11.257], [0.066, 7.681, 12.158], [2.022, 5.938, 6.138], [6.277, 7.185, 8.156], [8.215, 8.781, 11.352], [3.202, 4.806, 6.172], [3.911, 0.792, 6.841], [8.727, 9.536, 7.353], [4.082, 2.161, 10.026], [3.847, 7.892, 7.907], [7.766, 6.833, 14.834], [3.892, 2.138, 5.883], [4.679, 3.568, 7.895], [0.535, 7.675, 8.241], [0.061, 2.708, 6.432], [8.2, 3.245, 11.581], [7.195, 4.681, 5.934], [7.486, 8.92, 6.521], [1.434, 8.998, 8.485], [0.747, 5.16, 5.421], [1.536, 10.093, 12.906], [3.81, 9.864, 6.061], [-0.029, 7.071, 9.636], [7.513, 0.725, 11.08], [2.697, 8.424, 14.481], [3.39, 1.692, 12.54], [7.202, 4.192, 7.472], [10.064, 4.243, 6.083], [6.904, 5.604, 11.707], [3.358, 5.668, 11.136], [5.148, 2.332, 8.824], [7.341, 6.294, 5.872], [0.371, 0.977, 8.688], [4.195, 2.648, 11.577], [2.023, 0.201, 10.459], [2.702, 7.331, 5.549], [9.688, 4.899, 7.534], [8.979, 2.593, 8.508], [5.714, 4.137, 5.456], [3.855, 6.725, 12.301], [3.721, 4.195, 11.639], [8.268, 5.022, 9.663], [9.943, 1.676, 7.556], [5.044, 8.494, 13.503], [5.21, 1.019, 7.837], [0.73, 1.942, 12.295], [9.448, 1.144, 23.41], [5.707, 10.344, 19.727], [7.437, 0.747, 17.237], [0.698, 3.537, 21.394], [2.451, 4.954, 21.875], [0.698, 2.292, 22.982], [7.704, 7.536, 22.985], [5.246, 4.864, 15.972], [5.95, 4.956, 21.874], [7.806, 4.002, 18.611], [0.602, 1.223, 18.02], [7.264, 7.225, 19.69], [4.985, 0.467, 15.035], [0.675, 9.788, 18.618], [4.481, 8.883, 17.218], [7.71, 8.786, 21.402], [3.851, 6.319, 14.941], [0.7, 6.065, 21.594], [9.451, 10.201, 21.888], [0.702, 8.786, 21.401], [0.621, 2.838, 19.314], [7.534, 8.792, 18.393], [9.454, 8.833, 23.364], [2.45, 8.835, 23.358], [7.7, 2.29, 22.98], [2.448, 3.587, 23.35], [4.203, 3.907, 18.351], [2.944, 7.532, 16.606], [9.449, 3.586, 23.355], [4.199, 0.816, 21.591], [8.981, 2.288, 19.043], [4.242, 3.257, 15.377], [6.61, 5.751, 14.753], [4.139, 1.208, 17.544], [4.121, 9.07, 19.182], [8.925, 7.912, 17.21], [4.201, 6.069, 21.586], [1.191, 3.827, 14.476], [5.947, 3.586, 23.346], [6.434, 2.406, 19.321], [2.448, 10.203, 21.884], [4.317, 2.267, 19.287], [2.454, 6.392, 23.403], [5.37, 7.512, 19.548], [7.702, 0.813, 21.595], [9.738, 4.893, 19.725], [2.822, 7.373, 18.785], [2.42, 9.987, 19.712], [2.449, 1.146, 23.406], [1.786, 9.188, 16.949], [0.697, 0.814, 21.597], [4.197, 3.542, 21.391], [5.949, 10.204, 21.883], [9.427, 10.285, 19.76], [5.951, 6.392, 23.402], [4.492, 6.209, 17.256], [7.705, 3.537, 21.393], [7.702, 6.066, 21.591], [7.605, 0.707, 19.225], [4.254, 5.716, 19.159], [4.198, 2.292, 22.976], [4.203, 7.539, 22.981], [9.45, 6.391, 23.407], [9.451, 4.952, 21.879], [7.338, 8.144, 15.719], [0.701, 7.538, 22.986], [9.08, 3.642, 16.851], [5.952, 8.834, 23.355], [0.972, 4.195, 17.915], [4.201, 8.791, 21.399], [5.947, 1.146, 23.404], [0.897, 6.031, 18.89], [1.149, 2.198, 14.002], [6.171, 9.781, 16.397], [6.254, 7.551, 11.89], [-0.088, 1.327, 14.913], [5.755, 2.47, 12.038], [3.662, 10.343, 13.421], [6.238, 5.215, 19.78], [6.575, 4.128, 17.104], [8.089, 7.328, 13.301], [0.102, 4.776, 15.984], [2.442, 1.118, 14.952], [8.096, 6.239, 18.212], [9.368, 1.549, 16.758], [0.752, 9.797, 15.042], [-0.162, 7.803, 18.713], [2.406, 2.225, 19.784], [3.948, 1.648, 15.87], [1.252, 6.432, 16.839], [9.789, 9.677, 16.791], [9.184, 6.486, 15.579], [2.407, 5.14, 19.864]]}, "run_times": ["melt and quench of 2 cells with the learned potential PET-MAD, 64 runs (165 atoms): 2,014 to 6,081 s each on 4 vCPUs (AMD EPYC, Intel Xeon).", "r²SCAN relaxation, 128 runs (165 atoms): 111 to 1,196 s each on 16 vCPUs (AMD EPYC, Intel Xeon).", "HSE06 single point, 4 runs (165 atoms): 721 to 975 s each on 16 vCPUs (AMD EPYC, Intel Xeon)."]}